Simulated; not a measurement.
{"property": "hyperfine couplings of a paramagnetic defect, as ESR and ENDOR would see them", "host": "α-quartz SiO₂", "formula": "SiO2", "defect": "an interstitial H", "symbol": "H_i", "charge": 0, "spin_S": "1/2", "method": "Every coupling is calculated by DFT, and not measured, in the plane-wave PAW program VASP 6.6.1 (a patched build), with the tensors as in Szász, Hornos, Marsman and Gali (Phys. Rev. B 88, 075202). Each is under its method's name: the screened hybrid HSE06; DD-PBE0, an unscreened hybrid with a share of 1/ε∞ = 0.417 of exact exchange (with ε∞ from r²SCAN in our DFT code); the meta-GGA r²SCAN; or the GGA PBEsol. With less exact exchange a trapped carrier tends to spread further. The cell has 144 sites, on r²SCAN's lattice from our DFT code, with the Γ point alone, a cutoff of 400 eV and the PAW files H, O and Si_GW. The starting structure and the spin came from an earlier search over sites, shapes and spins, in r²SCAN and HSE06 in our DFT code. HSE06 relaxed it at that spin, aiming at forces under 0.05 eV/Å. Each method was then made self-consistent at that one structure and spin, from HSE06's orbitals. The contact term includes VASP's perturbative term for the core's polarisation at O, which VASP finds with a GGA's potential in every method. It leaves out the frozen core's polarisation at Si. The calculation is scalar-relativistic, with no spin–orbit coupling, and so has no g shift and no orbital term. It has no vibrations either. Nuclear spins, moments and abundances are from EasySpin's table, after Stone (IAEA INDC(NDS)-0658 and 0650).", "lab_check": "For nuclei other than transition-metal guests' own, the method passed its check against 73 measured couplings of 45 centres: HSE06's median error in a coupling's size was 7%, with 65 within 30%. DD-PBE0's was 7%, r²SCAN's 10% and PBEsol's 19%. HSE06's median error in 16 measured quadrupole couplings' sizes was 8%, and 58 of 71 centres had the point group of their source's model. Signs weren't checked, and many of the measured values were read from abstracts or from others' tables. Another 8 measured centres have no finished calculation. This centre was among the measured ones, and HSE06's error in size was +0% for the coupling of H that it puts at 1448 MHz.", "known_error": "In tests in HSE06 on a few centres, the largest coupling of the atom with the most spin changed by up to 7% in a cell twice as large (5 centres, in SiC, AlN, Si₃N₄ and HfO₂), by up to 3% with a higher cutoff and finer grids (9 centres), and by under 1% when relaxed further (10). In the first two of those tests, weaker couplings changed by up to 11% and 6%. All of those were at the Γ point. For five more centres in smaller cells of InGaZnO₄, In₂O₃ and ZnO, three of them at a mean-value point, the higher cutoff and finer grids changed none by over 4%. In narrower gaps the spin reaches further, and the errors are larger: for Se⁺ in Si, in PBEsol, 512 sites on a mesh changed the nearest Si's coupling by about 20%, and a weaker one by over a factor of two. Each PAW file was tested on a few small radicals or free ions, against all-electron X2C in PySCF in the same functional, with the coupling's operator by our own code. Each isotope below has VASP's error in a for the worst test with s-like spin, and for the worst with pure p or d spin, whose a comes from polarisation alone, where there was such a test. Those errors are percentages of the all-electron HSE06 value, and a positive one lies on the side away from zero. With p or d spin, much of r²SCAN's and PBEsol's difference from HSE06 in a is this error in the core's treatment, so b and the atoms' spins compare the functionals more fairly. The field gradients weren't tested in that way. Quadrupole couplings of B, Zn, Ga, Ge and In may be somewhat off. Searching 61 defects again, with three times the random moves, found a lower state at 7 of their 183 stable charges (4%).", "definitions": "Couplings are for H = S·A·I, with the state's whole spin S, and include the sign of the isotope's magnetic moment. The isotropic part a is the contact term. The axial part b is half of the dipolar principal value of largest size, so an axial tensor has a + 2b along its axis and a − b across it. At g = 2, 28.0 MHz splits a line by 1 mT. Vzz is the electric field gradient's principal value of largest size, and η is |Vxx − Vyy|/|Vzz|. In the methods other than HSE06, b and Vzz are from the principal values whose axes lie nearest to HSE06's. An atom's spin is the net spin, in electrons, of all the space that is nearer to it than to any other atom, so a vacancy's is shared among its neighbours. The parts by angular momentum are those within its PAW sphere, which misses much of a diffuse orbital and can take in some of a neighbour's. Places are in Å from the defect's middle. They and the axes are in the Cartesian frame of the primitive cell below. A small v is a vacancy.", "notes": ["In the search this charge was never the lowest, at any Fermi level in the gap, so it would be seen only out of equilibrium, as after light or irradiation."], "structure_in_HSE06": {"in_words": "One H lies between the sites, with 8 O at 2.31 to 2.72 Å and 2 Si at 2.47 Å.", "atoms_as_element_x_y_z_spin": ["H 0.00 0.00 0.00 0.83"]}, "spin_on_all_atoms_by_element": {"HSE06": {"H": 0.83, "O": 0.17, "Si": 0.0}, "DD-PBE0": {"H": 0.84, "O": 0.16, "Si": 0.0}, "r²SCAN": {"H": 0.82, "O": 0.18, "Si": 0.0}, "PBEsol": {"H": 0.79, "O": 0.2, "Si": 0.01}}, "isotopes": {"¹H": {"I": "1/2", "γ/2π_MHz/T": 42.577, "natural_abundance_percent": 99.9885, "tests_on_radicals": {"with s-like spin": {"all_electron_a_in_HSE06_MHz": 1440, "VASP's_error_percent": {"HSE06": 0, "r²SCAN": 1, "PBEsol": 0}}}}, "¹⁷O": {"I": "5/2", "γ/2π_MHz/T": -5.774, "Q_barn": -0.0256, "natural_abundance_percent": 0.038, "tests_on_radicals": {"with s-like spin": {"all_electron_a_in_HSE06_MHz": -275, "VASP's_error_percent": {"HSE06": 3, "r²SCAN": 15, "PBEsol": 6}}, "with pure p spin": {"all_electron_a_in_HSE06_MHz": -58.8, "VASP's_error_percent": {"HSE06": 5, "r²SCAN": 69, "PBEsol": 19}}, "VASP's_error_in_b_in_HSE06_percent": 2}}, "²⁹Si": {"I": "1/2", "γ/2π_MHz/T": -8.465, "natural_abundance_percent": 4.6832, "tests_on_radicals": {"with s-like spin": {"all_electron_a_in_HSE06_MHz": -416, "VASP's_error_percent": {"HSE06": 1, "r²SCAN": -5, "PBEsol": 2}}, "with pure p spin": {"all_electron_a_in_HSE06_MHz": -145, "VASP's_error_percent": {"HSE06": 3, "r²SCAN": -15, "PBEsol": 8}}, "VASP's_error_in_b_in_HSE06_percent": -1}}}, "about_the_shells": "No symmetry was imposed on the runs. The approximate point group has those of the crystal's operations that keep the nearby atoms within 0.07 Å (0.2 Å in a flexible network, if its bonds match), and the main spins and their couplings within 15%, in HSE06 or on a mesh if one was run. Spins and tensors are averaged over it, since the supercell and its k-point often have less symmetry than the defect. Where they split like nuclei by more than that, the group found is too low. A shell is the nuclei of one element that lie about as far from the defect's middle and whose principal values match within about 5% of the largest, by symmetry or by chance. Its values are their mean, and its place, neighbours and axis are those of one of them. Only the defect's own atoms, those with the most spin and the most strongly coupled are given, and none that lies nearly as close to the defect's image in the next cell. The values are for one frozen structure, whose spin can be gathered on fewer atoms than ESR finds. A real centre that hops or tunnels between like distortions shows their average, and one on another of the host's sites may differ.", "approximate_point_group": "C2", "shells": [{"nucleus": "¹H", "count": 1, "role": "the defect's own and the one with the most spin in HSE06", "place_Å": "0.00 0.00 0.00", "neighbours": "6 O at 2.31 to 2.42 Å and 2 Si at 2.47 Å", "spin_on_each_atom": {"HSE06": 0.831, "DD-PBE0": 0.841, "r²SCAN": 0.817, "PBEsol": 0.794}, "spin_in_its_sphere_in_HSE06": {"s": 0.386, "p": 0.001}, "isotropic_a_MHz": {"HSE06": 1448, "DD-PBE0": 1460, "r²SCAN": 1450, "PBEsol": 1340}, "axial_b_MHz": {"HSE06": 2.41, "DD-PBE0": 2.41, "r²SCAN": 2.34, "PBEsol": 2.44}, "principal_values_in_HSE06_MHz": [1453, 1447, 1445]}, {"nucleus": "¹⁷O", "count": 2, "place_Å": "-1.41 1.81 0.22", "from_the_nearest_atom_with_the_most_spin_Å": 2.31, "neighbours": "2 Si at 1.61 Å", "spin_on_each_atom": {"HSE06": 0.025, "DD-PBE0": 0.024, "r²SCAN": 0.028, "PBEsol": 0.029}, "spin_in_its_sphere_in_HSE06": {"s": 0.004, "p": 0.019}, "isotropic_a_MHz": {"HSE06": -30.9, "DD-PBE0": -30.9, "r²SCAN": -34.8, "PBEsol": -32.3}, "core's_part_of_a_in_HSE06_MHz": 2.81, "axial_b_MHz": {"HSE06": -4.44, "DD-PBE0": -4.36, "r²SCAN": -4.99, "PBEsol": -4.73}, "principal_values_in_HSE06_MHz": [-39.8, -26.5, -26.4], "axis_of_b_in_HSE06": "-0.54 0.84 -0.04", "quadrupole_coupling_eQVzz/h_MHz": {"HSE06": -5.54, "DD-PBE0": -5.64, "r²SCAN": -5.29, "PBEsol": -5.23}, "η_in_HSE06": 0.14}, {"nucleus": "¹⁷O", "count": 2, "place_Å": "1.62 -0.62 -1.61", "from_the_nearest_atom_with_the_most_spin_Å": 2.36, "neighbours": "2 Si at 1.61 Å", "spin_on_each_atom": {"HSE06": 0.023, "DD-PBE0": 0.022, "r²SCAN": 0.025, "PBEsol": 0.026}, "spin_in_its_sphere_in_HSE06": {"s": 0.002, "p": 0.018}, "isotropic_a_MHz": {"HSE06": -15.4, "DD-PBE0": -16.1, "r²SCAN": -17.8, "PBEsol": -15.1}, "core's_part_of_a_in_HSE06_MHz": 2.96, "axial_b_MHz": {"HSE06": -4.27, "DD-PBE0": -4.22, "r²SCAN": -4.78, "PBEsol": -4.5}, "principal_values_in_HSE06_MHz": [-23.9, -11.2, -11.1], "axis_of_b_in_HSE06": "-0.65 0.25 0.72", "quadrupole_coupling_eQVzz/h_MHz": {"HSE06": -5.45, "DD-PBE0": -5.54, "r²SCAN": -5.2, "PBEsol": -5.15}, "η_in_HSE06": 0.18}, {"nucleus": "¹⁷O", "count": 2, "place_Å": "-0.27 1.18 -2.09", "from_the_nearest_atom_with_the_most_spin_Å": 2.42, "neighbours": "2 Si at 1.61 to 1.62 Å", "spin_on_each_atom": {"HSE06": 0.024, "DD-PBE0": 0.023, "r²SCAN": 0.026, "PBEsol": 0.028}, "spin_in_its_sphere_in_HSE06": {"s": 0.001, "p": 0.02}, "isotropic_a_MHz": {"HSE06": -9.17, "DD-PBE0": -9.92, "r²SCAN": -10.5, "PBEsol": -8.69}, "core's_part_of_a_in_HSE06_MHz": 3.48, "axial_b_MHz": {"HSE06": -4.75, "DD-PBE0": -4.65, "r²SCAN": -5.24, "PBEsol": -5.03}, "principal_values_in_HSE06_MHz": [-18.7, -4.44, -4.4], "axis_of_b_in_HSE06": "0.05 -0.52 0.85", "quadrupole_coupling_eQVzz/h_MHz": {"HSE06": -5.47, "DD-PBE0": -5.56, "r²SCAN": -5.23, "PBEsol": -5.18}, "η_in_HSE06": 0.2}, {"nucleus": "¹⁷O", "count": 2, "place_Å": "1.08 2.48 -0.22", "from_the_nearest_atom_with_the_most_spin_Å": 2.72, "neighbours": "2 Si at 1.61 Å", "spin_on_each_atom": {"HSE06": 0.009, "DD-PBE0": 0.008, "r²SCAN": 0.009, "PBEsol": 0.01}, "spin_in_its_sphere_in_HSE06": {"p": 0.007}, "isotropic_a_MHz": {"HSE06": -1.51, "DD-PBE0": -1.68, "r²SCAN": -1.8, "PBEsol": -1.64}, "core's_part_of_a_in_HSE06_MHz": 1.19, "axial_b_MHz": {"HSE06": -1.85, "DD-PBE0": -1.81, "r²SCAN": -1.99, "PBEsol": -1.91}, "principal_values_in_HSE06_MHz": [-5.21, 0.37, 0.32], "axis_of_b_in_HSE06": "0.36 0.93 -0.03", "quadrupole_coupling_eQVzz/h_MHz": {"HSE06": -5.48, "DD-PBE0": -5.57, "r²SCAN": -5.24, "PBEsol": -5.22}, "η_in_HSE06": 0.21}, {"nucleus": "²⁹Si", "count": 2, "place_Å": "-0.36 2.27 -0.91", "from_the_nearest_atom_with_the_most_spin_Å": 2.47, "neighbours": "4 O at 1.61 to 1.62 Å", "spin_on_each_atom": {"HSE06": -0.001, "DD-PBE0": -0.001, "r²SCAN": -0.001, "PBEsol": 0.001}, "spin_in_its_sphere_in_HSE06": {"s": -0.001, "p": -0.002, "d": -0.001}, "isotropic_a_MHz": {"HSE06": 3.85, "DD-PBE0": 3.96, "r²SCAN": 3.13, "PBEsol": 3.73}, "axial_b_MHz": {"HSE06": -0.6, "DD-PBE0": -0.6, "r²SCAN": -0.58, "PBEsol": -0.66}, "principal_values_in_HSE06_MHz": [4.49, 4.41, 2.65], "axis_of_b_in_HSE06": "-0.10 0.90 -0.43"}, {"nucleus": "²⁹Si", "count": 2, "place_Å": "-2.86 2.03 0.90", "from_the_nearest_atom_with_the_most_spin_Å": 3.62, "neighbours": "4 O at 1.61 Å", "spin_on_each_atom": {"HSE06": 0.002, "DD-PBE0": 0.002, "r²SCAN": 0.002, "PBEsol": 0.003}, "spin_in_its_sphere_in_HSE06": {"p": 0.001, "d": 0.001}, "isotropic_a_MHz": {"HSE06": -2.85, "DD-PBE0": -2.39, "r²SCAN": -3.04, "PBEsol": -3.93}, "axial_b_MHz": {"HSE06": -0.43, "DD-PBE0": -0.42, "r²SCAN": -0.46, "PBEsol": -0.47}, "principal_values_in_HSE06_MHz": [-3.71, -2.67, -2.15], "axis_of_b_in_HSE06": "0.86 0.05 -0.51"}, {"nucleus": "²⁹Si", "count": 2, "place_Å": "0.65 0.02 -2.74", "from_the_nearest_atom_with_the_most_spin_Å": 2.81, "neighbours": "4 O at 1.61 Å", "spin_on_each_atom": {"HSE06": -0.001, "DD-PBE0": -0.001, "r²SCAN": -0.001, "PBEsol": 0.0}, "isotropic_a_MHz": {"HSE06": 1.44, "DD-PBE0": 1.53, "r²SCAN": 1.5, "PBEsol": 1.64}, "axial_b_MHz": {"HSE06": -0.65, "DD-PBE0": -0.65, "r²SCAN": -0.69, "PBEsol": -0.69}, "principal_values_in_HSE06_MHz": [2.17, 2.01, 0.13], "axis_of_b_in_HSE06": "-0.20 0.06 0.98"}], "agreement_between_methods": {"about": "Each is against HSE06. The overlap is 1 − Σ|s − s′|/Σ(|s| + |s′|) over all atoms, and is 1 where their spins are the same. The counts and the mean are over the shells above that have a principal value of 5 MHz or more in HSE06, and the mean is of the changes' sizes, in the principal value whose axis lies nearest to that of HSE06's largest.", "DD-PBE0": {"overlap_of_the_atoms'_spins": 0.99, "shells_with_the_same_sign_of_a": "5 of 5", "same_strongest_shell": true, "mean_change_in_the_largest_principal_value_percent": 2}, "r²SCAN": {"overlap_of_the_atoms'_spins": 0.98, "shells_with_the_same_sign_of_a": "5 of 5", "same_strongest_shell": true, "mean_change_in_the_largest_principal_value_percent": 10}, "PBEsol": {"overlap_of_the_atoms'_spins": 0.96, "shells_with_the_same_sign_of_a": "5 of 5", "same_strongest_shell": true, "mean_change_in_the_largest_principal_value_percent": 4}}, "host_crystal": {"space_group": "P3_221", "primitive_cell_Å": ["4.9192 0.0000 0.0000", "-2.4596 4.2602 0.0000", "0.0000 0.0000 5.4160"], "supercell_matrix": [[-2, 1, 0], [-2, -3, 0], [2, 1, 2]], "nearest_image_Å": 13}, "run_times": ["a rough start in PBEsol or PBEsol+U, an HSE06 relaxation, and the couplings in HSE06 and then in the three other methods, in VASP (145 atoms): 2,429 s on 16 vCPUs (Intel Xeon)."]}